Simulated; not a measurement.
{"material": "amorphous Si₇₉N₁₁B₁₀ at 2.330 g/cm³", "nominal_atomic_percent": {"B": 10.0, "N": 11.0, "Si": 79.0}, "how_its_cells_were_made": "Learned potentials (NEPs) cooled 6 melts of about 100 atoms (starting temperature 2800 to 3500 K) at 6.4 to 490 K/ps, at the stated density. Of several coolings of each, the amorphous one of lowest energy was annealed by the learned potential PET-MAD. The amorphous ones were 6 from NEP89. VASP, in r²SCAN+rVV10 without spin, then relaxed each glass's atoms at 0 K. Springs hindered gas molecules from forming while it was hot. The density is an input. So fast a quench leaves far more dangling bonds than a real film has, and the composition may really crystallise or unmix.", "cells": 6, "density": {"method": "It's an input.", "g_per_cm3": 2.33}, "pressure": {"method": "The static pressure at that density, in r²SCAN+rVV10 by our DFT code.", "known_error": "It was within 1.5 GPa of VASP's in 19 films. It depends on the quench, and isn't a prediction of a deposited film's stress.", "gpa": -1.0}, "thermal_conductivity": {"method": "Calculated by the harmonic theory of Allen and Feldman, in r²SCAN+rVV10 without spin, by our plane-wave PAW DFT code. That relaxed each cell's atoms again at its volume, to 0.003 eV/Å, and found its force constants by perturbation theory, at 500 eV and the k-point (¼, ¼, ¼). They were interpolated to 4×4×4 wavevectors. The long-ranged forces of the Born charges are left out in every cell, where the filled and empty levels at that k-point, which may be a defect's, lie within 0.5 eV, and the levels there are smeared by 0.05 eV. A mode's diffusivity sums its couplings to the others by the heat flux, and we gave that sum's delta function a Gaussian's standard deviation of 1.2 meV, which is four spacings of the lower half of the modes. The modes have Bose–Einstein statistics, and the structure is frozen at every temperature. Anharmonicity, the long free paths of sound waves, any electrons' heat and a film's interfaces are left out.", "known_error": "It failed its check, and can read far too low. For 17 films of silicon nitride, silicon and carbon at room temperature, it gave a median 0.7 of the measured value, and 0.4 to 1.0 for eight in ten. It told them apart no better than one constant does. Hydrogenated silicon came out at a third of the measured value, and a bulk diamond-like carbon at under a tenth. Three carbon films read 0.8 to 1.5 at room temperature, and 0.4 to 0.9 at 100 K.", "numerical_tests": "In tests on ten networks' cells, more k-points moved the value at 300 K by 1% or less, and the Born charges' forces by up to 3%. Twice the atoms raised silicon's by 11%. VASP's force constants, with our own sum, agreed within about 1% in one cell.", "cautions": ["Some of these results are doubtful; see the notes after them."], "at_300_k_w_per_m_k": 0.756, "its_standard_error_over_the_cells": 0.02, "by_cell_at_300_k_w_per_m_k": {"1": 0.684, "2": 0.742, "3": 0.768, "4": 0.763, "5": 0.762, "6": 0.817}, "thermal_diffusivity_at_300_k_mm2_per_s": 0.431, "by_temperature_w_per_m_k": {"100 K": 0.442, "150 K": 0.589, "200 K": 0.674, "250 K": 0.724, "300 K": 0.756, "400 K": 0.791, "500 K": 0.808, "600 K": 0.818}, "notes_on_the_results": {"cautions": ["In cells 4, 5 and 6, halving or doubling the Gaussian changes the value at 300 K by 11 to 12%.", "In every cell, halving or doubling the Gaussian changes the value at 100 K by 15 to 20%."]}}, "minimum_thermal_conductivity": {"method": "Cahill and Pohl's formula, for comparison, with the speeds of sound from Voigt's averages of VASP's r²SCAN+rVV10 elastic constants. For those a learned potential proposed how the ions follow a strain.", "known_error": "For 17 films, the value at 300 K was a median 0.75 of the measured one, and 0.55 to 1.5 for eight in ten. It told them apart no better than one constant does.", "longitudinal_and_transverse_speeds_km_per_s": [7.93, 4.61], "at_300_k_w_per_m_k": 1.1, "at_high_temperature_w_per_m_k": 1.4}, "thermodynamics": {"method": "Our harmonic sums over the same r²SCAN+rVV10 modes of our DFT code, at constant volume.", "known_error": "They weren't checked against measurements. They leave out anharmonicity, expansion, the glass transition and the configurational entropy.", "heat_capacity_j_per_g_k": {"100 K": 0.283, "150 K": 0.456, "200 K": 0.589, "250 K": 0.684, "300 K": 0.753, "400 K": 0.841, "500 K": 0.891, "600 K": 0.922}, "vibrational_entropy_at_300_k_j_per_k_and_mole_of_atoms": 18.0, "zero_point_energy_mev_per_atom": 71.2}, "vibrations": {"method": "Our sums over the same harmonic r²SCAN+rVV10 modes and Allen–Feldman diffusivities of our DFT code, with the cells pooled. A participation ratio is 1 where all atoms share a mode's energy equally.", "known_error": "They weren't checked against measurements. In four cells of various glasses, VASP's wavenumbers agreed within about 5 cm⁻¹ (root mean square). So small a cell describes the lowest band poorly, and overstates a localised mode's participation ratio.", "columns": ["per cent of the modes", "their mean diffusivity in mm²/s", "per cent of the conductivity at 300 K", "their mean participation ratio at Γ"], "by_wavenumber_per_cm": {"0 to 100": [3.3, 1.802, 18.4, 0.43], "100 to 200": [22.1, 0.603, 39.5, 0.5], "200 to 300": [14.6, 0.531, 21.4, 0.47], "300 to 400": [17.2, 0.32, 13.6, 0.44], "400 to 500": [20.7, 0.14, 6.3, 0.34], "500 to 600": [8.5, 0.041, 0.7, 0.14], "600 to 700": [3.6, 0.011, 0.1, 0.05], "700 to 800": [3.7, 0.01, 0.0, 0.04], "800 to 900": [2.8, 0.008, 0.0, 0.03], "900 to 1000": [1.3, 0.007, 0.0, 0.03], "1000 to 1100": [0.7, 0.002, 0.0, 0.03], "1100 to 1200": [0.4, 0.002, 0.0, 0.03], "1200 to 1300": [0.5, 0.0, 0.0, 0.02], "1300 to 1400": [0.3, 0.0, 0.0, 0.02], "1700 to 1800": [0.1, 0.0, 0.0, 0.02]}}, "run_times": ["r²SCAN+rVV10 relaxation, perturbation theory and Allen–Feldman sums in our DFT code, 6 runs (97 to 103 atoms): 542 to 735 s each on 16 vCPUs (AMD EPYC)."]}